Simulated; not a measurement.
{"molecule": "TaF4(SMe)", "what": "How tetrafluoro(methanethiolato)tantalum ionises, takes up an electron and breaks into ions, in the gas", "formula": "CH3F4STa", "ligands": {"SMe": "methanethiolato"}, "about": "Each species is calculated as one molecule in vacuum, in its lowest form found. Molecules are chosen to fill series, and some have never been made.", "series": ["The ions of TaF4X, in the gas", "Ions by the loss of F from TaF4X, in the gas", "Ions by the loss of X from TaF4X, in the gas"], "method": {"program": "PySCF 2.15.1, with density fitting. Our own code converges most of its orbitals, by direct minimisation, moves the atoms, and does some of its sums in a faster order.", "structures": "Relaxed in ωB97X-D3(BJ) and def2-TZVP (def2-SVP on C and H past 12 atoms), with core potentials beyond Kr, and with diffuse s and p functions for an anion. Differences of its forces gave the harmonic vibrations. Hirshfeld's charges and spins rest on spherical, spin-restricted Hartree–Fock atoms in their ground configurations, with fractional fillings.", "search": "A neutral's shapes, conformers and spins were searched with the learned potential OrbMol-v2, and then with DFT. Each ion was relaxed in its likely spins, first in def2-SVP, from the neutral's structure, from forms that the potential proposed and, with up to 8 atoms, from stretched and bent ones. SMe⁺ also started with a hydrogen moved on to the radical's N, O or S. An ion is given in the lowest form that any start reached, even if its bonds changed. Other isomers weren't searched for, and may lie lower. For TaF3(SMe)⁻, a low form with other bonds that the search had passed over was then tried in ωB97M-V. Whatever its spin, such a further form is given only if, with the shared terms, it's over 0.05 eV below the first in ωB97M-V, and below it in another functional too.", "energies": "Differences of single points on those structures, with all electrons and scalar relativity (X2C), in x2c-TZVPPall with diffuse s, p and d functions (on H, x2c-TZVPall with a diffuse s). Each electronic state is the lowest found in ωB97X-D3(BJ), and the other methods start from it. Open shells are unrestricted, and so is a singlet where that was found to lower it. The main method is ωB97M-V, whose VV10 term is added after convergence, and B2GP-PLYP is a double hybrid. Each species has the spin that is lowest in ωB97M-V, unless all three other functionals put another lower. PBE0, and r²SCAN more so, tend to spread a hole or an extra electron too widely, which makes such ions too stable. An anion counts only if it holds its electron, in ωB97M-V and at its own structure, since the energy of one that doesn't depends on the basis.", "CCSD(T)": "On BHandHLYP's determinant of the same state, in x2c-QZVPPall with diffuse s to f functions (on H, x2c-TZVPPall with diffuse s and p). The empty orbitals are cut to the natural ones with fillings over about 10⁻⁴, and MP2 adds the rest. The valence is correlated, with the outer core of groups 1 to 12 and the filled d shell of groups 13 and 14. It isn't extrapolated to a complete basis.", "shared_terms": "Every method's value includes the same spin–orbit shift, from two-component X2C with Boettger's screening, in a split-valence basis, with 30% exact and 70% non-collinear Slater exchange, whose spin part is scaled where a transition metal's spin would otherwise change. In tests that scaling itself lowered a state by up to 0.14 eV (2% of an ionisation energy), and which states had it isn't recorded. The shift can also miss much of a degenerate level's lowering, which matters most in small radicals of heavy metals. Adiabatic values and thresholds are for 0 K, with the same unscaled zero-point energies. Vertical ones have none. An affinity is positive where the anion lies below the neutral.", "neutrals_whose_search_was_refined_in_PBE0-D3(BJ)_in_dft": ["TaF4(SMe)", "TaF4", "SMe"]}, "checks_against_measurements": ["On 24 measured vertical ionisation energies of transition metals' compounds (d⁰ and d¹⁰ halides and oxides, metallocenes and two carbonyls), ωB97M-V is off by a mean of 0.22 eV (2.3%), which passes the limit of 5% that was set beforehand, as do its trends. It had no case like this one, so this counts as unchecked.", "On 23 measured adiabatic ionisation energies of transition metals' compounds (small oxides, carbonyls, Cp compounds and three monofluorides), ωB97M-V is off by a mean of 0.22 eV (2.9%), which passes the limit of 5% that was set beforehand, as do its trends. It had no case like this one, so this counts as unchecked.", "On 36 measured adiabatic electron affinities of transition metals' compounds (mostly oxides and carbonyls, with only two halides), ωB97M-V is off by a mean of 0.20 eV (9.8%), which passes the limit of 12% that was set beforehand, as do its trends. It had no case like this one, so this counts as unchecked.", "On 14 measured vertical detachment energies (two thirds of them of metal halides' closed-shell anions), ωB97M-V is off by a mean of 0.13 eV (2.7%), but that is too few to judge. It gave no value for 1 more. Its mean signed error is -2.0%, and its largest is 0.22 eV. Its differences between related molecules are 17% off, and 5 of the 5 that are clearly not zero have the right sign. The other methods' mean errors are PBE0-D3(BJ) 11.1% on 14, r²SCAN-D4 15.0% on 14, B2GP-PLYP-D3(BJ) 5.4% on 14, CCSD(T) 1.2% on 14.", "On 16 measured thresholds of dissociative ionisation (of halomethanes, three hydrides and three carbonyls), ωB97M-V is off by a mean of 0.25 eV (2.1%), which passes the limit of 3% that was set beforehand, as do its trends. It had no case like this one, so this counts as unchecked.", "Vertical affinities and the other thresholds have no check of their own."], "check_of_the_search": "120 of these molecules, of up to 25 atoms, were drawn at random and calculated again from other starts, with twice the search. Of 63 main-group ones, 59 kept their ionisation energies and adiabatic affinity within 0.05 eV (about 0.5% of an ionisation energy), and in 1 a value changed by over 0.2 eV or only one search found the ion. Of 57 with a transition metal, 54 kept their ionisation energies and adiabatic affinity within 0.05 eV (about 0.5% of an ionisation energy), and in none a value changed by over 0.2 eV or only one search found the ion.", "check_in_a_second_code": "Psi4 1.11 repeated ωB97M-V's single points for 56 small molecules drawn at random, from its own first guess and with no search for the electronic state. Of 99 adiabatic ionisation energies and affinities, 88 agree within 0.02 eV (about 0.2% of an ionisation energy, or 1% of an affinity), and 9 differ by over 0.1 eV. In 8 of those Psi4's total energies are the higher, as they would be if it stopped in a higher state. The median difference is 0.3 meV. ", "ionisation": {"vertical_ionisation_energy": {"eV": {"ωB97M-V": 10.22, "PBE0-D3(BJ)": 10.15, "r²SCAN-D4": 10.07, "B2GP-PLYP-D3(BJ)": 10.23, "CCSD(T)": 10.33}, "agreement": "They agree on its sign, and span 0.26 eV (3% of ωB97M-V's).", "of_which_eV": {"spin–orbit": 0.0}}, "adiabatic_ionisation_energy": {"eV": {"ωB97M-V": 9.28, "PBE0-D3(BJ)": 9.2, "r²SCAN-D4": 9.19, "B2GP-PLYP-D3(BJ)": 9.29, "CCSD(T)": 9.36}, "agreement": "They agree on its sign, and span 0.17 eV (2% of ωB97M-V's).", "of_which_eV": {"zero-point": -0.02, "spin–orbit": -0.03}}, "the_ion's_relaxation_from_the_neutral's_structure_in_ωB97M-V_eV": -0.9, "the_orbital_that_is_emptied_in_ωB97M-V": {"percent_on": {"S 3p": 80, "Ta 5d": 8, "H 1s": 5}, "rms_radius_Å": 1.5, "without_that_electron_it_is_a": "doublet"}}, "attachment": {"vertical_electron_affinity": {"eV": {"ωB97M-V": 0.95, "PBE0-D3(BJ)": 0.9, "r²SCAN-D4": 0.78, "B2GP-PLYP-D3(BJ)": 0.79, "CCSD(T)": 0.86}, "agreement": "They agree on its sign, and span 0.17 eV (18% of ωB97M-V's).", "of_which_eV": {"spin–orbit": 0.04}}, "adiabatic_electron_affinity": {"eV": {"ωB97M-V": 1.44, "PBE0-D3(BJ)": 1.34, "r²SCAN-D4": 1.23, "B2GP-PLYP-D3(BJ)": 1.3, "CCSD(T)": 1.4}, "agreement": "They agree on its sign, and span 0.21 eV (15% of ωB97M-V's).", "of_which_eV": {"zero-point": 0.06, "spin–orbit": -0.01}}, "anion's_vertical_detachment_energy": {"eV": {"ωB97M-V": 2.01, "PBE0-D3(BJ)": 1.92, "r²SCAN-D4": 1.76, "B2GP-PLYP-D3(BJ)": 1.82, "CCSD(T)": 1.9}, "agreement": "They agree on its sign, and span 0.25 eV (12% of ωB97M-V's).", "of_which_eV": {"spin–orbit": 0.03}}, "the_ion's_relaxation_from_the_neutral's_structure_in_ωB97M-V_eV": -0.47, "the_extra_electron's_orbital_in_the_relaxed_anion_in_ωB97M-V": {"percent_on": {"Ta 5d": 70, "F 2p": 14, "beyond the free atoms' filled and partly filled shells": 10}, "rms_radius_Å": 1.6, "without_that_electron_it_is_a": "singlet"}}, "breaking": {"a_threshold_is": "The least energy that an electron has to bring, for two parts at rest in their lowest forms. An ion can appear later than that, since no barrier or rate of breaking is calculated, and attachment happens only at the molecule's resonances, which aren't calculated either. A negative threshold means that the step gives out energy. To break a bond into neutrals or an ion pair, an electron usually has to excite the molecule first, which can take several eV more than the energy given. Only the breaks that are listed were calculated, and another, such as one within a ligand or the loss of H2 or HX, may need less.", "breaks": [{"parts": [{"species": "TaF3(SMe)", "name": "trifluoro(methanethiolato)tantalum", "spins": {"TaF3(SMe)": "doublet", "TaF3(SMe)⁺": "singlet", "TaF3(SMe)⁻": "singlet"}, "in_ωB97M-V_eV": {"adiabatic ionisation energy": 7.01, "adiabatic electron affinity": 1.59}}, {"species": "F", "name": "fluorine atom", "spins": {"F": "doublet", "F⁺": "triplet", "F⁻": "singlet"}, "in_ωB97M-V_eV": {"adiabatic ionisation energy": 17.43, "adiabatic electron affinity": 3.34}}], "thresholds": [{"bond dissociation energy at 0 K": "TaF4(SMe) → TaF3(SMe) + F", "eV": {"ωB97M-V": 5.91, "PBE0-D3(BJ)": 5.81, "r²SCAN-D4": 6.04, "B2GP-PLYP-D3(BJ)": 5.99, "CCSD(T)": 5.99}, "agreement": "They agree on its sign, and span 0.23 eV (4% of ωB97M-V's).", "of_which_eV": {"zero-point": -0.08, "spin–orbit": 0.0}}, {"dissociative ionisation": "e⁻ + TaF4(SMe) → TaF3(SMe)⁺ + F + 2 e⁻", "eV": {"ωB97M-V": 12.92, "PBE0-D3(BJ)": 12.76, "r²SCAN-D4": 12.91, "B2GP-PLYP-D3(BJ)": 12.87, "CCSD(T)": 12.95}, "agreement": "They agree on its sign, and span 0.19 eV (1% of ωB97M-V's).", "of_which_eV": {"zero-point": -0.06, "spin–orbit": -0.03}, "dissociation_energy_of_TaF4(SMe)⁺_into_these_in_ωB97M-V_eV": 3.64}, {"dissociative ionisation": "e⁻ + TaF4(SMe) → TaF3(SMe) + F⁺ + 2 e⁻", "eV": {"ωB97M-V": 23.34, "PBE0-D3(BJ)": 23.24, "r²SCAN-D4": 23.57, "B2GP-PLYP-D3(BJ)": 23.36, "CCSD(T)": 23.31}, "agreement": "They agree on its sign, and span 0.33 eV (1% of ωB97M-V's).", "of_which_eV": {"zero-point": -0.08, "spin–orbit": 0.0}, "dissociation_energy_of_TaF4(SMe)⁺_into_these_in_ωB97M-V_eV": 14.06}, {"dissociative attachment": "e⁻ + TaF4(SMe) → TaF3(SMe)⁻ + F", "eV": {"ωB97M-V": 4.32, "PBE0-D3(BJ)": 4.48, "r²SCAN-D4": 4.78, "B2GP-PLYP-D3(BJ)": 4.45, "CCSD(T)": 4.29}, "agreement": "They agree on its sign, and span 0.49 eV (11% of ωB97M-V's).", "of_which_eV": {"zero-point": -0.11, "spin–orbit": -0.01}, "dissociation_energy_of_TaF4(SMe)⁻_into_these_in_ωB97M-V_eV": 5.76}, {"dissociative attachment": "e⁻ + TaF4(SMe) → TaF3(SMe) + F⁻", "eV": {"ωB97M-V": 2.57, "PBE0-D3(BJ)": 2.59, "r²SCAN-D4": 2.76, "B2GP-PLYP-D3(BJ)": 2.64, "CCSD(T)": 2.64}, "agreement": "They agree on its sign, and span 0.19 eV (7% of ωB97M-V's).", "of_which_eV": {"zero-point": -0.08, "spin–orbit": 0.0}, "dissociation_energy_of_TaF4(SMe)⁻_into_these_in_ωB97M-V_eV": 4.01}, {"ion pair": "e⁻ + TaF4(SMe) → TaF3(SMe)⁺ + F⁻ + e⁻", "eV": {"ωB97M-V": 9.58, "PBE0-D3(BJ)": 9.54, "r²SCAN-D4": 9.62, "B2GP-PLYP-D3(BJ)": 9.52, "CCSD(T)": 9.6}, "agreement": "They agree on its sign, and span 0.10 eV (1% of ωB97M-V's).", "of_which_eV": {"zero-point": -0.06, "spin–orbit": -0.02}}]}, {"parts": [{"species": "TaF4", "name": "tantalum tetrafluoride", "spins": {"TaF4": "doublet"}, "notes": ["Its ions weren't calculated here."]}, {"species": "SMe", "name": "methanethiyl radical", "spins": {"SMe": "doublet", "SMe⁺": "singlet", "SMe⁻": "singlet"}, "in_ωB97M-V_eV": {"adiabatic ionisation energy, to SMe⁺ (rearranged)": 7.86, "adiabatic electron affinity": 1.8}, "notes": ["SMe⁺ has 1 stretched or broken C–H bond (2.25 Å) and 1 new S–H contact at a bonding distance (1.35 Å).", "In the search's def2-SVP, the lowest form with the neutral's bonds is a triplet 1.2 eV higher, which may not be a minimum."]}], "thresholds": [{"bond dissociation energy at 0 K": "TaF4(SMe) → TaF4 + SMe", "eV": {"ωB97M-V": 3.21, "PBE0-D3(BJ)": 3.23, "r²SCAN-D4": 3.3, "B2GP-PLYP-D3(BJ)": 3.36, "CCSD(T)": 3.29}, "agreement": "They agree on its sign, and span 0.15 eV (5% of ωB97M-V's).", "of_which_eV": {"zero-point": -0.12, "spin–orbit": -0.02}}, {"dissociative ionisation": "e⁻ + TaF4(SMe) → TaF4 + SMe⁺ (rearranged) + 2 e⁻", "eV": {"ωB97M-V": 11.07, "PBE0-D3(BJ)": 11.23, "r²SCAN-D4": 11.28, "B2GP-PLYP-D3(BJ)": 11.27, "CCSD(T)": 11.16}, "agreement": "They agree on its sign, and span 0.21 eV (2% of ωB97M-V's).", "of_which_eV": {"zero-point": -0.14, "spin–orbit": -0.01}, "dissociation_energy_of_TaF4(SMe)⁺_into_these_in_ωB97M-V_eV": 1.79}, {"dissociative attachment": "e⁻ + TaF4(SMe) → TaF4 + SMe⁻", "eV": {"ωB97M-V": 1.41, "PBE0-D3(BJ)": 1.53, "r²SCAN-D4": 1.6, "B2GP-PLYP-D3(BJ)": 1.64, "CCSD(T)": 1.48}, "agreement": "They agree on its sign, and span 0.23 eV (16% of ωB97M-V's).", "of_which_eV": {"zero-point": -0.11, "spin–orbit": -0.01}, "dissociation_energy_of_TaF4(SMe)⁻_into_these_in_ωB97M-V_eV": 2.85}]}], "notes": ["Some or all of the channels that give an ion of TaF4 are missing here, and they may need much less than those given."]}, "structures": [{"species": "TaF4(SMe)", "spin": "singlet", "in_ωB97X-D3(BJ)": {"parts": [{"part": "Ta", "count": 1, "Hirshfeld_charge_e": 0.88}, {"part": "F", "count": 2, "distances_Å": {"Ta–F": 1.861}, "Hirshfeld_charge_e": -0.21}, {"part": "F", "count": 2, "distances_Å": {"Ta–F": 1.885}, "Hirshfeld_charge_e": -0.22}, {"part": "SMe", "count": 1, "distances_Å": {"Ta–S": 2.342}, "Hirshfeld_charge_e": -0.03}], "angles_degrees": {"F–Ta–F": [91, 124, 176], "F–Ta–S": [86, 90, 118]}, "zero_point_energy_eV": 1.326, "atoms_Å": "Ta 0.000 0.000 0.000; F 1.342 -1.090 -0.689; F -1.312 -1.230 -0.566; F -0.622 -0.114 1.750; F 1.249 1.317 0.478; C -2.342 0.861 -2.230; S -0.923 1.638 -1.396; H -2.763 1.622 -2.886; H -2.018 0.007 -2.819; H -3.088 0.549 -1.504"}}, {"species": "TaF4(SMe)⁺", "spin": "doublet", "⟨S²⟩_in_ωB97M-V": 0.75, "starts_relaxed": {"by the learned potential": 21, "by DFT": 3}, "in_ωB97X-D3(BJ)": {"parts": [{"part": "Ta", "count": 1, "Hirshfeld_charge_e": 1.11, "Hirshfeld_spin": 0.03}, {"part": "F", "count": 4, "distances_Å": {"Ta–F": 1.829}, "Hirshfeld_charge_e": -0.14, "Hirshfeld_spin": 0.01}, {"part": "SMe", "count": 1, "distances_Å": {"Ta–S": 2.659}, "Hirshfeld_charge_e": 0.44, "Hirshfeld_spin": 0.95}], "angles_degrees": {"F–Ta–F": [98, 117, 119], "F–Ta–S": [81, 82, 180]}, "zero_point_energy_eV": 1.302, "atoms_Å": "Ta 0.000 0.000 0.000; F -1.456 0.950 0.566; F 1.282 1.217 0.464; F 0.327 -0.026 -1.799; F 0.581 -1.398 1.016; C -2.879 -0.860 -1.810; S -1.860 -1.778 -0.672; H -3.298 0.004 -1.283; H -2.258 -0.499 -2.635; H -3.675 -1.503 -2.180"}}, {"species": "TaF4(SMe)⁻", "spin": "doublet", "⟨S²⟩_in_ωB97M-V": 0.75, "starts_relaxed": {"by the learned potential": 21, "by DFT": 3}, "in_ωB97X-D3(BJ)": {"parts": [{"part": "Ta", "count": 1, "Hirshfeld_charge_e": 0.56, "Hirshfeld_spin": 0.74}, {"part": "F", "count": 2, "distances_Å": {"Ta–F": 1.912}, "Hirshfeld_charge_e": -0.29, "Hirshfeld_spin": 0.01}, {"part": "F", "count": 1, "distances_Å": {"Ta–F": 1.997}, "Hirshfeld_charge_e": -0.34, "Hirshfeld_spin": 0.06}, {"part": "F", "count": 1, "distances_Å": {"Ta–F": 1.984}, "Hirshfeld_charge_e": -0.35, "Hirshfeld_spin": 0.06}, {"part": "SMe", "count": 1, "distances_Å": {"Ta–S": 2.348}, "Hirshfeld_charge_e": -0.3, "Hirshfeld_spin": 0.12}], "angles_degrees": {"F–Ta–F": [88, 89, 136, 171], "F–Ta–S": [90, 99, 112]}, "zero_point_energy_eV": 1.265, "atoms_Å": "Ta 0.000 0.000 0.000; F 1.340 -1.044 -0.879; F -1.355 -1.357 -0.558; F -0.802 0.023 1.736; F 1.465 1.111 0.746; C -2.400 0.806 -2.271; S -0.968 1.582 -1.439; H -2.819 1.529 -2.974; H -2.087 -0.090 -2.804; H -3.156 0.525 -1.539"}}], "run_times": ["ωB97X-D3(BJ) relaxations of a neutral species, with its vibrations, and its single points in four functionals and with spin–orbit coupling, and its ions at that structure, its Hartree–Fock orbitals and its dipole in small fields, in PySCF, 2 runs (9 to 10 atoms): 805 to 1,144 s each on 8 vCPUs (AMD EPYC).", "CCSD(T) in a quadruple-zeta basis, in PySCF, 12 runs (9 to 10 atoms): 272 to 6,062 s each on 32 vCPUs (AMD EPYC, Intel Xeon).", "search over the ions' shapes, conformers and spins, with the learned potential OrbMol-v2, 3 runs (5 to 10 atoms): 27 to 47 s each on 4 vCPUs (AMD EPYC).", "ωB97X-D3(BJ) relaxations of a cation, with its vibrations, and its single points in four functionals and with spin–orbit coupling, in PySCF, 2 runs (9 to 10 atoms): 512 to 873 s each on 8 vCPUs (AMD EPYC, Intel Xeon).", "ωB97X-D3(BJ) relaxations of an anion, with its vibrations, and its single points in four functionals and with spin–orbit coupling, in PySCF, 2 runs (9 to 10 atoms): 1,052 to 1,139 s each on 8 vCPUs (AMD EPYC).", "search over shapes, conformers and spins, with the learned potential OrbMol-v2 (9 atoms): 18 s on 4 vCPUs (Intel Xeon).", "ωB97X-D3(BJ) relaxations of an anion, with a single point in ωB97M-V, in PySCF (9 atoms): 80 s on 4 vCPUs (AMD EPYC).", "ωB97X-D3(BJ) relaxations of a neutral species, with its vibrations, and its single points in four functionals and with spin–orbit coupling, and its ions at that structure, its Hartree–Fock orbitals and its dipole in small fields, in PySCF, 2 runs (1 to 5 atoms): 14 to 114 s each on 4 vCPUs (AMD EPYC).", "CCSD(T) in a quadruple-zeta basis, in PySCF, 6 runs (1 to 5 atoms): 7 to 41 s each on 4 vCPUs (AMD EPYC).", "ωB97X-D3(BJ) relaxations of a cation, with its vibrations, and its single points in four functionals and with spin–orbit coupling, in PySCF, 2 runs (1 to 5 atoms): 10 to 112 s each on 4 vCPUs (AMD EPYC).", "ωB97X-D3(BJ) relaxations of an anion, with its vibrations, and its single points in four functionals and with spin–orbit coupling, in PySCF, 2 runs (1 to 5 atoms): 13 to 72 s each on 4 vCPUs (AMD EPYC).", "ωB97X-D3(BJ) relaxations of a neutral species, with its vibrations, and its single points in four functionals and with spin–orbit coupling, in PySCF (5 atoms): 269 s on 4 vCPUs (AMD EPYC).", "CCSD(T) in a quadruple-zeta basis, in PySCF (5 atoms): 430 s on 16 vCPUs (AMD EPYC)."]}